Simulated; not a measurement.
{"formula": "TmFeO3", "space_group": "Pnma", "property": "surface energy and band edges", "of": {"face": "(0 0 1)", "termination": "2 O, with O at 0.35 Å beneath it as cut"}, "method": {"name": "r²SCAN+U (U = 2.5 eV on Fe) on a slab, with HSE06 for the band edges that are marked so", "program": "our DFT code", "known_error": "Magnets with a gap are untested, and on ten faces of other crystals ionisation energies were on average 0.8 eV too low in r²SCAN and 0.4 eV off in HSE06, and up to 1.7 and 1.1 too low. No slab in those tests had a U."}, "notes": ["The slab was started in the crystal's magnetic order, and no other was tried at the face.", "The moments are sizes, for each element's outermost atoms, however deep those lie. Each is within a sphere whose radius is about 0.4 of its atom's shortest bond, so a change in that bond at the face changes the value by that alone.", "The cut breaks 14.3 Tm–O (2.18 to 2.44 Å) and 9.5 Fe–O (2.00 Å) bonds per nm², for the two new faces together.", "With a U, the d or f electrons at a face may have several states, and no other was sought.", "The band edges leave out the 4f levels of Tm, which may really lie in the gap and set the ionisation energy or the affinity.", "The slab is bare and stoichiometric. A learned potential (PET-OMat) chose its cut and starting positions, from which r²SCAN+U relaxed it, with its middle held. A reconstruction may have been missed.", "The remaining notes are on the crystal's structure and ground state.", "Tm is calculated as trivalent, with its 4f electrons held in the core, so their moment and levels are left out. Its PAW file is pslibrary's, regenerated with an added f projector that was set by agreement with VASP.", "Tm's empty 4f level may really lie below the conduction band, and narrow the gap.", "In our tests on oxides, the gap in r²SCAN with a U missed measured ones by 0.5 eV on average, and was about as often too wide as too narrow.", "r²SCAN+U can choose the wrong magnetic order, or give one to a crystal that really has none."], "values": {"surface_energy_J_per_m2": 1.6, "ionisation_energy_eV": 6.04, "electron_affinity_eV": 3.34, "ionisation_energy_hse06_eV": 6.64, "electron_affinity_hse06_eV": 2.97, "gap_at_face_eV": 2.71, "tensile_surface_stress_averaged_over_directions_N_per_m": 2.5, "outer_atoms_move_out_from_slab_middle_A": {"O": -0.2}, "moment_within_spheres_of_topmost_atoms_μB": {"Fe": 3.79}, "their_moment_within_spheres_in_the_crystal_μB": {"Fe": 3.93}}, "structure": {"cell": {"a": 5.558, "b": 7.574, "c": 5.207}, "sites": [["Tm", "4c", 0.0724, 0.25, 0.4781], ["Fe", "4a", 0, 0, 0], ["O", "4c", 0.4532, 0.25, 0.6227], ["O", "8d", 0.1934, 0.5626, 0.6898]], "relaxed_in": "r²SCAN+U (U = 2.5 eV on Fe)", "starting_structure": "a measured one from the Crystallography Open Database", "slab": {"atoms": 60, "thickness_A": 15.6, "surface_cell": {"a": 5.56, "b": 7.57, "gamma": 90.0}}}, "ground_state": {"method": "r²SCAN+U", "program": "our DFT code", "energy_above_hull_meV_per_atom": 0, "magnetic_order_without_4f_moments": "antiferromagnetic"}, "notes_on_the_results": {"notes": ["Another cut of this face gives 1.58 J/m²."]}, "run_times": {"this_property": ["The learned potential PET-OMat, first guess at the structure, which DFT may not use (20 atoms): 13 s on 4 vCPUs (AMD EPYC).", "The learned potential PET-OMat, screening and relaxations of candidate slabs, 4 runs: from 92 s (at most 96 atoms, 1 face) to 3.6 min (at most 96 atoms, 11 faces) on 16 vCPUs, summing to 9.9 min.", "Our DFT code, r²SCAN+U relaxation in a fixed cell, 8 runs (spin-polarised, cell with vacuum): from 39 s (40 atoms, 9 k-points, 6 steps) to 2.8 min (120 atoms, 6 k-points, 6 steps) on 16 vCPUs, summing to 12 min.", "Our DFT code, r²SCAN+U single point, 12 runs (spin-polarised, cell with vacuum): from 21 s (40 atoms, 6 k-points) to 1.9 min (120 atoms, 6 k-points) on 16 vCPUs, summing to 8.8 min.", "Our DFT code, r²SCAN+U single point, 3 runs (20 atoms, spin-polarised): from 47 s (60 k-points) to 59 s (54 k-points) on 4 vCPUs (Intel Xeon), summing to 2.6 min.", "Our DFT code, r²SCAN+U single point with band energies, 4 runs (spin-polarised, cell with vacuum): from 80 s (60 atoms, 12 k-points, bands at 22 k-points) to 5.9 min (120 atoms, 6 k-points, bands at 17 k-points) on 16 vCPUs, summing to 10 min.", "Our DFT code, r²SCAN+U single point with band energies (20 atoms, 32 k-points, bands at 1 k-point, spin-polarised): 35 s on 4 vCPUs (Intel Xeon).", "Our DFT code, HSE06 single point, 4 runs (spin-polarised): from 2.3 min (20 atoms, 32 k-points) to 32 min (40 atoms, 6 k-points, cell with vacuum) on 16 vCPUs (AMD EPYC), summing to 84 min.", "Our DFT code, HSE06 single point (80 atoms, 4 k-points, spin-polarised, cell with vacuum): 92 min on 32 vCPUs (Intel Xeon).", "Together these used 82 vCPU-hours.", "These runs were for 4 cuts of its faces together."]}}